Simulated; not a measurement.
{"formula": "Mg3Ag2Zn2P4", "space_group": "P-3m1", "property": "orbital make-up of the electronic states", "method": {"name": "r²SCAN, with Löwdin's projections of the states", "program": "our DFT code", "known_error": "In our tests on 61 crystals, our DFT code and VASP agreed within 0.05 eV on a centre and 1 point on a share nine times in ten, but another choice of orbitals often changes a share by 10 to 60% of itself, and typically moves a centre by 0.1 eV, or by 0.3 for an early metal's d and 0.7 for a metal's p."}, "notes": ["Our DFT code projects the states on free atoms' orbitals, made orthogonal by Löwdin's method, and our own script averages over energy, so counts and shares are approximate.", "A shell's centre is the mean energy of the middle 80% of its filled states, over all its element's atoms, and its marks are the means around their 10% and 90% points. Its count includes its share of the bonds, so a formally empty shell has one too.", "In our tests against measurement (in arXiv:1505.05245 and arXiv:2007.11150), r²SCAN put the d states of Zn and Cd 1.6 to 3.2 eV too high.", "Energies are from the Fermi level, and states are counted down to −12 eV, or −17 for Zn 3d and P 3p. A shell may have gaps between its marks, so its centre is a mean and needn't be a level. Weight in a distant band can pull a mark far out, and the centre too.", "Densities of states are of both spins, and are converged to about 5%, except beside narrow peaks and in dips. Those at the Fermi level are averaged over about 0.1 eV, so beside a steep edge they take in its tail."], "caution": "Some of these results are doubtful; see the notes after them.", "structure": {"cell": {"a": 4.122, "c": 13.463}, "sites": [["Mg", "1a", 0, 0, 0], ["Mg", "2c", 0, 0, 0.2637], ["Ag", "2d", "1/3", "2/3", 0.1483], ["Zn", "2d", "1/3", "2/3", 0.5661], ["P", "2d", "1/3", "2/3", 0.381], ["P", "2d", "1/3", "2/3", 0.8767]], "relaxed_in": "r²SCAN", "starting_structure": "a guess, made by putting other elements into a structure that a learned potential had relaxed, and scaling its cell"}, "values": {"filled_shells": {"Ag 4d": {"electrons_per_atom": 9.8, "centre_eV": -6.23, "lower_mark_eV": -7.3, "upper_mark_eV": -4.1}, "Zn 3d": {"electrons_per_atom": 10.0, "centre_eV": -8.5, "lower_mark_eV": -8.7, "upper_mark_eV": -8.1}, "P 3p": {"electrons_per_atom": 4.7, "centre_eV": -3.98, "lower_mark_eV": -7.2, "upper_mark_eV": -1.6}}, "states_at_the_fermi_level_per_eV_per_atom": 0.09, "mean_states_per_eV_per_atom_in_ranges_from_the_fermi_level": {"−1.5 to 0 eV": 0.1, "−0.3 to 0 eV": 0.05, "0 to 0.3 eV": 0.13, "0 to 1.5 eV": 0.28}, "shares_at_the_fermi_level_percent": {"P 3p": 23, "Ag 4d": 5, "the rest": 72}, "states_at_the_fermi_level_per_eV_per_atom_of_its_element": {"Ag 4d": 0.025, "Zn 3d": 0.002, "P 3p": 0.057}}, "ground_state": {"method": "r²SCAN", "program": "our DFT code", "energy_above_hull_meV_per_atom": 200, "magnetic_order": "none"}, "notes_on_the_results": {"notes": ["Within 1.5 eV of the Fermi level the density of states, per eV and atom and averaged over about 0.1 eV, is highest (0.48) at +1.15 eV. Within 1.5 eV of the Fermi level it is lowest (0.046) at −0.15 eV.", "The rest of the states lies in shells that aren't named, such as most elements' outer s, or in no orbital, as between the atoms. At the Fermi level it is so large that the named shells are a poor description. Most metals' empty p shells aren't projected on, so their neighbours' counts and shares take in part of that weight."]}, "run_times": {"this_property": ["Our DFT code, r²SCAN single point with density of states (11 atoms, 300 k-points, 1,620-point k-mesh for the density of states): 15 s on 16 vCPUs (AMD EPYC)."]}}